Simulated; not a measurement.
{"formula": "Cs2Te4O9", "space_group": "I-42d", "property": "effective masses", "method": {"name": "r²SCAN without spin–orbit coupling or phonons, as the bare bands' conductivity masses, averaged over each edge's carriers at 300 K", "program": "The DFT code and BoltzTraP2 26.3.1", "known_error": "We have no test on bands as narrow as its holes', whose masses depend strongly on the functional, and whose real carriers often hop as small polarons, while in our tests the electrons' masses of 12 semiconductors were 8% off HSE06's."}, "notes": ["A carrier's mass is the harmonic mean over directions.", "The distance to the next band is the least at one k-point, among the states within 0.1 eV of the edge.", "Spin–orbit coupling on its heavy atoms can change the masses markedly.", "The remaining notes are on the crystal's structure and ground state.", "The gap in r²SCAN is typically 20 to 30% too narrow, by our tests."], "values": {"electron_mass_mₑ": 1.1, "electron_masses_by_direction_mₑ": {"in the ab plane": 1.2, "along c": 0.9}, "electron_density_of_states_mass_mₑ": 1.0, "effective_density_of_conduction_states_at_300_K_per_cm3": 2.5e+19, "conduction_bottom_at": "Γ", "distance_to_the_next_conduction_band_eV": 0.45, "hole_mass_mₑ": 4.2, "hole_masses_by_direction_mₑ": {"in the ab plane": 3.2, "along c": 12}, "hole_density_of_states_mass_mₑ": 5.7, "effective_density_of_valence_states_at_300_K_per_cm3": 3.4e+20, "valence_top_at": "Γ", "distance_to_the_next_valence_band_eV": 0.0}, "structure": {"cell": {"a": 10.8, "c": 20.615}, "sites": [["Cs", "8c", 0, 0, 0.2455], ["Cs", "8d", 0.2803, 0.25, 0.125], ["Te", "16e", 0.1108, 0.1341, 0.4283], ["Te", "16e", 0.1212, 0.1247, 0.9381], ["O", "8c", 0, 0, 0.398], ["O", "16e", 0.0039, 0.7015, 0.7661], ["O", "16e", 0.0544, 0.2147, 0.3482], ["O", "16e", 0.0658, 0.1714, 0.0207], ["O", "16e", 0.1739, 0.7144, 0.0527]], "relaxed_in": "r²SCAN", "starting_structure": "a calculated one from the Materials Project"}, "ground_state": {"method": "r²SCAN", "program": "dft", "energy_above_hull_meV_per_atom": 0, "magnetic_order": "none"}, "notes_on_the_results": {"notes": ["Two bands meet at the valence top, to within 5 meV."]}, "run_times": {"this_property": ["r²SCAN single point with band energies, 6 runs (60 atoms, 16 k-points): from 10 s (bands at 1 k-point) to 13 min (bands at 320 k-points) on 16 vCPUs, summing to 28 min.", "BoltzTraP2, band interpolation and Boltzmann transport (60 atoms, 10 bands, 154 irreducible k-points): 2 s on 4 vCPUs (AMD EPYC).", "Together these used 7.3 vCPU-hours."]}}